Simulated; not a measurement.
{"formula": "CaCd4F10", "space_group": "I4/mmm", "property": "relaxed structure and formation energy", "method": {"name": "r²SCAN", "program": "dft", "known_error": "On oxides and halides in our tests, it missed measured formation enthalpies by 0.07 eV per atom and volumes by 1% on average. Its competing phases and elements may have used any of our builds. Put on one zero, their energies agreed within 0.13 meV per atom in nine of ten, but about one magnetic run in fifty ended in another state."}, "notes": ["A learned potential took the relaxation's first steps, and DFT finished it. No distortion of lower symmetry was looked for, except any that an order of spins or orbitals brings, so the crystal may be unstable against one.", "The hull is built from a list of measured and predicted phases of these elements, in the same method. Most of those were relaxed by a learned potential and then loosely by DFT, which in a few left the potential's cell as it was.", "A label such as Cd1 counts that element's sites, in the structure's order.", "The formation energy is relative to fcc Ca, hcp Cd and F₂ molecules.", "Our list of phases has no other structure of this formula, so none was compared.", "The gap of a halide in r²SCAN is typically 25 to 35% too narrow, by our tests."], "structure": {"cell": {"a": 3.818, "c": 26.994}, "sites": [["Ca", "2a", 0, 0, 0], ["Cd", "4e", 0, 0, 0.2002], ["Cd", "4e", 0, 0, 0.3994], ["F", "4d", 0, 0.5, 0.25], ["F", "8g", 0, 0.5, 0.0504], ["F", "8g", 0, 0.5, 0.1503]], "relaxed_in": "r²SCAN", "before_relaxation": {"source": "a calculated one from the Alexandria database", "space_group": "I4/mmm", "cell": {"a": 3.883, "c": 27.476}, "sites": [["Ca", "2a", 0, 0, 0], ["Cd", "4e", 0, 0, 0.2001], ["Cd", "4e", 0, 0, 0.3997], ["F", "4d", 0, 0.5, 0.25], ["F", "8g", 0, 0.5, 0.0501], ["F", "8g", 0, 0.5, 0.1503]]}}, "values": {"formation_energy_eV_per_atom": -2.844, "energy_above_hull_meV_per_atom": 1, "cohesive_energy_eV_per_atom": 3.85, "band_gap_eV": 4.09, "gap_is_direct": false, "least_direct_gap_eV": 4.24, "density_g_per_cm3": 5.74, "volume_Å3_per_atom": 13.11, "magnetic_order": "none", "dimensions_of_bonding": 3, "is_polar": false, "nearest_neighbours_Å": {"Cd–F": 2.33, "Ca–F": 2.34}, "neighbours": {"Ca": "8 F at 2.34 Å [CaF₈ cube]", "Cd1": "8 F at 2.34 Å [CdF₈ cube]", "Cd2": "8 F (4 at 2.33 and 4 at 2.34 Å) [CdF₈ cube]", "F1": "4 Cd at 2.34 Å", "F2": "2 Cd at 2.34 Å and 2 Ca at 2.34 Å", "F3": "4 Cd (2 at 2.33 and 2 at 2.34 Å)"}, "shortest_distances_of_other_pairs_Å": {"Cd–Cd": 3.81, "Ca–Ca": 3.82, "Ca–Cd": 3.83}, "lowest_mixture_of_other_formulas": [{"formula": "CdF2", "space_group": "Fm-3m", "share_of_atoms": 0.8, "formation_energy_eV_per_atom": -2.495, "structure_is_from": "the Materials Project"}, {"formula": "CaF2", "space_group": "Fm-3m", "share_of_atoms": 0.2, "formation_energy_eV_per_atom": -4.245, "structure_is_from": "the Materials Project"}], "energy_above_that_mixture_meV_per_atom": 1}, "notes_on_the_results": {"notes": ["Through its 8 F, Ca shares edges with 4 Ca and 8 Cd. Through its 8 F, Cd1 shares edges with 12 Cd. Through its 8 F, Cd2 shares edges with 4 Ca and 8 Cd.", "The relaxed crystal is itself among the listed phases, one from Alexandria.", "No moments survive from a start with parallel spins.", "The band gap is indirect, from the zone-boundary point k = (0.5, 0.5, 0) to Γ. The least direct gap lies at Γ. Here k is in the reciprocal axes of the conventional cell."]}, "run_times": {"relaxation_and_ground_state": ["The learned potential PET-MAD, first guess at the structure, which DFT may not use (15 atoms): 11 s on 4 vCPUs (AMD EPYC).", "r²SCAN single point, 2 runs (15 atoms): 13 s (49 k-points, spin-polarised) and 16 s (200 k-points) on 4 vCPUs (Intel Xeon).", "r²SCAN relaxation (15 atoms, 49 k-points, 5 steps): 14 s on 4 vCPUs (Intel Xeon).", "r²SCAN single point with band energies, 2 runs (15 atoms, 49 k-points): 11 s (bands at 11 k-points) and 21 s (bands at 44 k-points) on 4 vCPUs (Intel Xeon).", "Together these used 5.7 vCPU-minutes."]}}